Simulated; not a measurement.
{"formula": "CsCuS4", "space_group": "P2_12_12_1", "property": "point defect", "of": {"defect": "N on S's site", "site": ["S", "4a", 0.1506, 0.3597, 0.8486]}, "method": {"name": "HSE06 supercell at one k-point, with the atoms held where r²SCAN+rVV10 left them after a search in PBEsol, and corrected for its size", "program": "VASP 6.6.1, with our DFT code for the band gap and the permittivities, our DFT code for the search for higher spins, and pydefect 0.10.1 for the correction"}, "notes": ["Only the nearest neighbours are listed, so longer bonds may be left out.", "The remaining notes are on the crystal's structure and ground state.", "r²SCAN+rVV10 puts Cu's and Ag's filled d levels too high, so such a compound's gap is typically 0.6 to 1.1 eV too narrow, and can close."], "caution": "Some of these results are doubtful; see the notes after them.", "values": {"host_band_gap_eV": 2.85, "stable_charges": [1, 0, -1], "transition_levels": [{"charges": "+1/0", "above_valence_band_eV": null, "below_conduction_band_eV": null}, {"charges": "0/-1", "above_valence_band_eV": 1.68, "below_conduction_band_eV": 1.17}]}, "structure": {"cell": {"a": 5.208, "b": 8.713, "c": 13.472}, "sites": [["Cs", "4a", 0.1633, 0.0713, 0.3353], ["Cu", "4a", 0.0338, 0.1423, 0.0623], ["S", "4a", 0.0682, 0.568, 0.9239], ["S", "4a", 0.1212, 0.706, 0.5926], ["S", "4a", 0.1506, 0.3597, 0.8486], ["S", "4a", 0.1818, 0.9007, 0.0963]], "relaxed_in": "r²SCAN+rVV10", "starting_structure": "a measured one from the Crystallography Open Database"}, "ground_state": {"method": "r²SCAN+rVV10", "program": "our DFT code", "energy_above_hull_meV_per_atom": 5, "magnetic_order": "none"}, "notes_on_the_results": {"notes": ["Charges from +1 to −1 were calculated, in a supercell of 48 atoms whose images lie 10.2 Å apart. There, at one mean-value k-point, away from Γ, VASP relaxed eleven defect structures with PBEsol, and then, with r²SCAN+rVV10, the best at each charge that the defect held. A relaxation stops, often at its first step in the second functional, once it is predicted to gain under 4 meV more in the first or 8 meV in the second, and that gain is counted. One that runs out of steps may have up to 50 meV left. The size correction (after Kumagai and Oba) uses a static permittivity of 5.4 to 8.6 by axis. Of three sites it is on the one that is lowest at a charge of −1, by 0.48 and 0.74 eV in PBEsol. Its other charges were started only there, and on another site its levels may differ. Of the four sites that S has, only three were calculated.", "VASP then ran HSE06 on three of the defect's structures and on the perfect cell, with the atoms held. Those are the states that were stable in r²SCAN or might become so, and the hybrid hasn't tested any other charge. The valence-band top is the perfect cell's highest level, moved by r²SCAN's step from its k-point to the true top, and the gap of 2.8 eV is HSE06's by our DFT code.", "As the Fermi level rises through the gap, the defect's charge goes from +1 to 0, then −1. (0/−1) lies 1.68 eV above the valence-band top and 1.17 eV below the conduction-band bottom.", "At a charge of −1, it has 2 S at 1.70 to 1.78 Å and 1 Cu at 2.13 Å, where S had 2 S at 2.11 Å and 1 Cu at 2.33 Å. At a charge of 0, with one unpaired electron and 68% of the atoms' spin on one N and one S, it has 2 S at 1.70 Å and 1 Cu at 2.07 Å, where S had 2 S at 2.11 Å and 1 Cu at 2.33 Å, and lies 0.5 Å off the site. At a charge of +1, it has 2 S at 1.67 Å and 1 Cu at 2.06 Å, where S had 2 S at 2.11 Å and 1 Cu at 2.33 Å, and lies 0.6 Å off the site.", "Where a closed shell's last filled and first empty orbitals lay close in energy and were at least partly localised, our DFT code relaxed it in r²SCAN+rVV10 both without spin and as a triplet. For the charge of +1, where they lay 0.21 eV apart, the triplet lies 0.79 eV higher than the closed shell once the spread carriers have moved with the band edges (0.24 eV higher before). Our DFT code then ran HSE06 on both spins, each held at its own structure in r²SCAN+rVV10. In HSE06 the triplet at +1 is 0.42 eV higher than the closed shell. At the closed shell's structure instead, the triplet lies 0.51 eV higher than the closed shell. No state with opposed spins and no net moment was sought.", "At a charge of +1, HSE06 leaves a force of 1.1 eV/Å, net of any in the perfect cell, on an atom, so that state might gain up to some tenths of an eV by relaxing.", "HSE06 often makes so wide a gap too narrow, by a few tenths of an eV or, in the widest, by over 2 eV, so levels may lie further from one edge or both than is given, and one just inside the true gap may be missed.", "With two or more holes, this defect may have a lower structure than the search found, since the atoms around it can then bond or move in more ways than were tried. So the values that this is likeliest to change aren't given, and the others are for the structures that were found."], "on_the_method": {"known_error": "Only two deep acceptors' levels were checked, which were 0.06 and 0.13 eV deeper than measured."}}, "run_times": {"this_property": ["Our DFT code, r²SCAN single point (24 atoms, 16 k-points): 16 s on 4 vCPUs (AMD EPYC).", "Our DFT code, r²SCAN single point (24 atoms, 60 k-points): 18 s on 16 vCPUs (AMD EPYC).", "Our DFT code, r²SCAN single point with band energies, 3 runs (24 atoms, 16 k-points): from 12 s (bands at 19 k-points) to 35 s (bands at 48 k-points) on 16 vCPUs (AMD EPYC), summing to 64 s.", "Our DFT code, HSE06 single point with band energies (24 atoms, 20 k-points, bands at 3 k-points): 5.0 min on 32 vCPUs (Intel Xeon).", "Our DFT code, r²SCAN single point with band energies (24 atoms, 54 k-points, bands at 4 k-points): 11 s on 16 vCPUs (AMD EPYC).", "Our DFT code, r²SCAN DFPT Γ-point phonons, permittivity and Born charges with their ground state (24 atoms, 30 k-points, further k-points of its own for the field's response): 2.4 min on 16 vCPUs (AMD EPYC).", "pydefect, finite-size charge corrections, 15 runs: 2 to 5 s each on 4 vCPUs, summing to 39 s.", "Our DFT code, r²SCAN+rVV10 relaxation of a supercell's atoms, to compare its spins, 2 runs (48 atoms, 1 k-point): 1.9 min (3 steps) and 4.5 min (spin-polarised, 5 steps) on 4 vCPUs (Intel Xeon).", "Our DFT code, HSE06 single point of a supercell, to compare its spins, 3 runs (48 atoms, 1 k-point): from 98 s to 8.9 min (spin-polarised) on 4 vCPUs (Intel Xeon), summing to 16 min.", "Its runs, timed or not, include those on the perfect crystal, and the semilocal search for the defect's structures."]}}